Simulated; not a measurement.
{"title": "the first reaction of Br₂ near the Si–Si back bond of (*Si)SiBr₃, on Si(111), with one H on each top Si atom (after 2 HBr)", "sort": "an etchant's first reaction at a bond", "process": "chemical etching, by neutral molecules or atoms in a vacuum, with no ions, light or solvent", "equation": "the surface + Br₂(g) → Br (on a further Si47) + Br (on the site's own Si46), with the surface's Si45–Si46 (the named bond) parted, which frees SiBr₄", "notation": "A star marks an atom that is bound to the rest of the solid, a dot a dangling bond, and (g) one molecule or atom in the gas.", "surface": "Si(111), with one H on each top Si atom. On the reacting Si atom, Br took the place of H. The surface had already been through (*Si)₃SiBr + HBr(g) → (*Si)₂SiBr₂ + *SiH. Then came (*Si)₂SiBr₂ + HBr(g) → (*Si)SiBr₃ + *SiH. Each earlier step gave the lowest such product that a search found, whatever its barrier.", "molecules": ["Br₂, bromine"], "method": {"slab": "The slab was cut from the bulk crystal, with 3 bilayers and an H-capped back. The lowest bilayer and its H are held. For this record DFT relaxed all but the 27 held atoms of the slab's 76 (Si₅₄H₁₉Br₃), in a periodic cell of 11.53 by 11.53 Å at 120° (1.15 nm²) that is 30 Å high. The cell's sides and the held atoms' places were set beforehand, with our DFT code, another plane-wave PAW code.", "dft": "Plane-wave PAW DFT in VASP 6.6.1, with a cutoff of 500 eV, a 2×2 mesh of k-points shifted from Γ by 0.5 and 0.5 of a step, Gaussian smearing of 0.01 eV and a dipole correction. Each gas is one molecule in a box, at the same cutoff. The PAW datasets are VASP's Br_GW, H_GW and Si, whose projectors are applied in real space on slabs. Structures were converged on r²SCAN+rVV10's own forces, to 0.03 eV/Å unless a doubt says otherwise, by our optimiser, in which a learned potential only chooses the next point. Each energy is then a single point from a fresh start, with its total moment held at a whole number. Where a closed shell on a slab had orbitals that polarise easily, or a narrow gap, a start with opposed moments was tried too, and a triplet if that won, if the gap was narrow or, in r²SCAN+rVV10, if one atom had filled and empty levels close together. A molecule with a small gap was tried at other total moments. Other methods began from r²SCAN+rVV10's moments, and on a slab kept an open shell's total. The lowest state is given, and that search can miss a lower one. The values in HSE06-D3(BJ), rev-vdW-DF2 and RPBE are such single points on r²SCAN+rVV10's structures, and not those methods' own minima or saddles. RPBE has no dispersion term, so can put a state that dispersion binds, as it does a large adsorbed molecule, far too high. Short launches in RPBE start each run, seed its spins, and print the charges of r²SCAN+rVV10's orbitals, which they then hold still. Their energies and forces, of which VASP can warn, aren't used. HSE06's exact exchange is on VASP's coarser grid (PRECFOCK = Fast), which by an estimate puts about 1% of such cases off by 0.02 to 0.05 eV, or over 10% of a small value.", "search": "Paths were searched with the potential PET-MAD (PET-MAD-S 1.6, learned from r²SCAN without spin), with D3(BJ) added. From 3 choices of reacting atoms it relaxed 99 poses with the bonds half made, tried to climb from 17 of them to saddles, and drove the bonds from 10 other starts, and found 13 paths, repeats included. The choices were of these sorts: end on; side on. 3 of the lowest paths were then tried in DFT. The record gives one that runs downhill from the gas if there is one, and otherwise the lowest, preferring those without side reactions. Each saddle has a negative curvature in DFT, and was followed down on both sides. A lower path, or another reaction altogether, may exist. Any barrier between the gas and the path's start wasn't searched for in DFT. Beside those counts, a second search from 32 new starts, with another learned potential, offered DFT no further path. Paths that begin after some other reaction were refused.", "clusters": "A value “on a cluster” is the slab's in HSE06-D3(BJ), plus the named method's less HSE06-D3(BJ)'s on H17Br5Si9, which is cut from each structure around the reacting atoms, with H on its 13 cut bonds. A gas is its own cluster. Those runs are PySCF's, all-electron and scalar-relativistic (X2C), with density fitting and no counterpoise correction. The functionals are in x2c-TZVPPall with added diffuse functions, and the VV10 and rVV10 terms are evaluated on densities that were converged without them. Whatever the cluster leaves out, such as most of a molecule's binding by dispersion, stays the hybrid's. As a test of the cut, the change from r²SCAN+rVV10 to HSE06-D3(BJ) in the barrier differs by 0.02 eV between cluster and slab, or 2% of that value. In six steps of deposition, ωB97M-V's values on a cluster lay a mean 0.07 eV (6%) from its values on the whole slab in our DFT code, mostly binding more, and 0.19 eV (25%) for one adsorption.", "zero_point_terms": "They are harmonic, from the vibrations of 12 atoms at and around the reacting bonds, with all the others held. DFT's are from central differences of 0.03 Å, which soften the turning of an X–H, so that a free H₂'s or HF's reads up to about 200i cm⁻¹. "}, "known_errors": ["Where 17 saddles from the same search were set against experiments, mostly for small molecules on silicon and metals, r²SCAN+rVV10's energy from the gas was off by 0.38 eV on average (70% of their mean size), and too low in 16. Against seven measured activation energies of eliminations from silanes, halodisilanes and germanes in the gas, r²SCAN+rVV10 with zero-point terms was off by 0.18 eV on average (8%), and missed our mark on the changes between like reactions (0.28 eV off, or about 100% of their mean size). On those molecules ωB97M-V (7%) and CCSD(T) (5%) met our marks. The highest step of one atom's removal didn't predict the measured activation energies of eight whole etches of Si and SiO₂, and missed our mark. Three of those, all by halogens or their atoms, had a stage for which no path to a stable product was found, and the other five were off by 0.8 eV on average (about 80%). These checks, and any counts of repeated searches, are from calculations in our DFT code, another code. The quickest 26 of 28 steps that were searched afresh in both codes had the same sort of outcome, though in one a search found only a part of the path. Their r²SCAN+rVV10 barriers and other energies differed by a mean 0.018 eV (under 2%), and by at most 0.05 eV but for two reaction energies (0.13 and 0.28 eV), whose searches probably found different products. The other 2 weren't compared.", "In a random 44 steps with a whole barrier, a harder search from another seed moved that by a mean 0.04 eV (3%), and lowered no highest saddle by over 0.05 eV, but in two it found only a barrier 0.3 or 0.5 eV (5 or 48%) higher. Of eight with a partial or stray path, it lowered one by 1.05 eV (75% of those barriers' mean). Of 11 with no barrier, it gave a saddle in one. ", "Energies are electronic ones, extrapolated to no smearing, with no zero-point, thermal or entropy terms and no spin–orbit coupling. They hold for this slab and coverage, and the slab's size wasn't varied for this case.", "A surface that earlier steps prepared may not be in its lowest form. ", "Only this bond was searched, so the etchant may react more easily at another. "], "doubts": ["Some of these results are doubtful; see the notes after them."], "reacting_bonds": {"mechanism_searched": "A search for the cleavage of just this bond found no path from the whole etchant and surface. So this one asked only for one Br–Br bond's parting beside it, and the equation tells what followed.", "how_the_search_began": "side on", "bonds_to_break": ["Br77–Br78"], "pairs_that_the_search_drew_together": ["Si46–Br77", "Si45–Br78"], "bonds_free_to_break_or_stay": ["Si46–Si45"]}, "outcome": "One saddle was found on the path.", "values": [{"quantity": "barrier"}, {"quantity": "saddle's energy from the gas"}, {"quantity": "reverse barrier"}, {"quantity": "largest rise"}, {"quantity": "adsorption energy", "definition": "The energy of the adsorbed complex less that of the reactants apart. It's negative where the gas binds, before it reacts. Only places near the reacting sites were searched.", "eV": {"r²SCAN+rVV10": -0.37, "HSE06-D3(BJ)": -0.43, "rev-vdW-DF2": -0.42, "RPBE": 0.14, "ωB97M-V on a cluster": -0.39}, "agreement": "The slab's 3 methods with dispersion agree on the sign, and span 0.06 eV, or 16% of r²SCAN+rVV10's value. RPBE, without dispersion, has the opposite sign to r²SCAN+rVV10.", "zero_point_term_to_add_eV": {"r²SCAN+rVV10": 0.01}}, {"quantity": "reaction energy", "definition": "The energy of the path's end less that of the reactants apart. It's negative where the step releases energy. The product is the minimum in which this path ends, and may not be the lowest.", "eV": {"r²SCAN+rVV10": -1.65, "HSE06-D3(BJ)": -1.45, "rev-vdW-DF2": -1.54, "RPBE": -1.62, "ωB97M-V on a cluster": null}, "agreement": "The slab's 3 methods with dispersion agree on the sign, and span 0.20 eV, or 12% of r²SCAN+rVV10's value. RPBE, without dispersion, has the same sign as r²SCAN+rVV10.", "zero_point_term_to_add_eV": {"r²SCAN+rVV10": 0.0}}], "notes": ["ωB97M-V on a cluster gave no energy for the path's end. Its cluster would reach round the periodic cell."], "states": {"about": "All of these are r²SCAN+rVV10's, unless a key names another method. An atom's number is its place in the cell, and a bonded neighbour is any atom within about 1.3 times the sum of the covalent radii, which at a saddle can be a mere contact. Energies count from the surface before the step, with any arriving gas far away. An imaginary wavenumber is from DFT's curvature along a direction that the optimiser's model gave, so its size is roughly a lower limit. Stiff vibrations are the harmonic ones above 1300 cm⁻¹, of the atoms around the reacting bonds alone. A slab's gap and edges are those of the whole thin slab at its k-points, surface states and underside included, so they aren't the material's own. Those points omit Γ, so they can overstate even the slab's gap, and serve only to compare states. Where a molecule has no bound empty level, its LUMO is a state of its box. The dipole is the whole cell's, and is positive where its positive end is on top. Bader's charges are left out where their basins were doubtful, and on a slab with covalent bonds between like atoms, where their signs can mislead. Hirshfeld's are on another scale, and are usually several times smaller. ", "in_order": [{"state": "the surface before the step", "is": "a minimum", "lengths_Å": {"Si46–Si45": 2.44}, "stiff_vibrations_per_cm": [2189, 2190], "bonded_neighbours_Å": {"Si45": "Si54 2.35, Si48 2.35, Si46 2.44, Si30 2.52", "Si46": "Br75 2.22, Br72 2.22, Br73 2.25, Si45 2.44"}, "hirshfeld_charges_e": {"Si45": 0.04, "Si46": 0.22}, "gap_eV": {"r²SCAN+rVV10": 1.48, "HSE06-D3(BJ)": 1.91}, "band_edges_from_the_vacuum_eV": {"r²SCAN+rVV10": {"highest_filled": -5.42, "lowest_empty": -3.93}, "HSE06-D3(BJ)": {"highest_filled": -5.69, "lowest_empty": -3.78}}, "dipole_e_Å": -0.21}, {"state": "the arriving gas", "is": "a molecule of Br₂", "lengths_Å": {"Br77–Br78": 2.29}, "bonded_neighbours_Å": {"Br77": "Br78 2.29", "Br78": "Br77 2.29"}, "hirshfeld_charges_e": {"Br77": 0.0, "Br78": 0.0}, "homo_lumo_gap_eV": {"r²SCAN+rVV10": 2.64, "HSE06-D3(BJ)": 3.7}}, {"state": "the adsorbed complex", "is": "a minimum off the path, the lowest that was found with the gas whole, which may lie at another site", "energy_eV": -0.37, "lengths_Å": {"Br77–Br78": 2.34, "Br77–H67": 2.12, "Br77–Si50": 3.33}, "stiff_vibrations_per_cm": [2192, 2195], "bonded_neighbours_Å": {"Si50": "H67 1.52, Si37 2.33, Si41 2.34, Si38 2.34", "H67": "Si50 1.52", "Br77": "Br78 2.34", "Br78": "Br77 2.34"}, "hirshfeld_charges_e": {"Si50": 0.07, "H67": -0.07, "Br77": 0.05, "Br78": -0.05}, "gap_eV": {"r²SCAN+rVV10": 1.18, "HSE06-D3(BJ)": 1.76}, "dipole_e_Å": -0.39}, {"state": "the path's start", "is": "a minimum", "energy_eV": -0.33, "lengths_Å": {"Br77–Br78": 2.33, "Si46–Br77": 5.71, "Si45–Br78": 6.73, "Si46–Si45": 2.44}}, {"state": "the saddle", "is": "a saddle", "energy_eV": 0.81, "lengths_Å": {"Br77–Br78": 2.41, "Si46–Br77": 4.7, "Si45–Br78": 4.12, "Si46–Si45": 3.02}, "stiff_vibrations_per_cm": [2216, 2218], "bonded_neighbours_Å": {"Si45": "Si48 2.34, Si54 2.35, Si30 2.50", "Si46": "Br75 2.24, Br72 2.24, Br73 2.31, Br78 2.74", "Br77": "Br78 2.41", "Br78": "Br77 2.41, Si46 2.74"}, "hirshfeld_charges_e": {"Si45": 0.09, "Si46": 0.19, "Br77": -0.04, "Br78": 0.07}, "gap_eV": {"r²SCAN+rVV10": 0.53, "HSE06-D3(BJ)": 0.92}, "dipole_e_Å": -0.55}, {"state": "the path's end", "is": "a minimum", "energy_eV": -1.65, "lengths_Å": {"Br77–Br78": 3.52, "Si46–Br77": 5.64, "Si45–Br78": 4.3, "Si46–Si45": 5.44}, "stiff_vibrations_per_cm": [2165, 2220], "bonded_neighbours_Å": {"Si45": "Si48 2.30, Si54 2.32, Si30 2.32", "Si46": "Br72 2.19, Br78 2.19, Br75 2.20, Br73 2.20", "Br77": "Si47 2.42", "Br78": "Si46 2.19"}, "hirshfeld_charges_e": {"Si45": 0.1, "Si46": 0.27, "Br77": -0.15, "Br78": -0.03}, "gap_eV": {"r²SCAN+rVV10": 0.77, "HSE06-D3(BJ)": 1.09}, "dipole_e_Å": -0.27, "other_bonds_since_the_reactants": "Si46–Br78 and Si47–Br77 formed"}]}, "structures": {"about": "Positions in Å of the reacting groups and the atoms that hold them, with the vacuum along +z. The minima and saddles are r²SCAN+rVV10's. The slab is periodic in its plane, so two bonded atoms may be printed a cell apart.", "the path's start": "Si30 3.84 2.30 11.63; Si45 3.84 2.04 14.14; Si46 3.81 2.98 16.39; Si47 1.91 7.70 14.49; Si48 5.89 0.97 14.55; Si54 1.81 0.95 14.56; Br72 1.99 3.99 17.15; Br73 3.93 1.14 17.67; Br75 5.46 4.28 17.12; Br77 4.83 7.80 19.30; Br78 3.25 7.79 17.58", "the saddle": "Si30 3.84 2.29 11.63; Si45 3.84 2.01 14.12; Si46 3.84 2.54 17.09; Si47 1.92 7.71 14.53; Si48 5.92 1.02 14.57; Si54 1.76 1.02 14.57; Br72 1.97 2.89 18.29; Br73 3.83 0.23 17.19; Br75 5.68 2.87 18.32; Br77 3.85 7.10 18.22; Br78 3.86 5.25 16.67", "the path's end": "Si30 3.87 2.23 11.39; Si45 3.94 1.86 13.69; Si46 5.23 1.64 18.97; Si47 2.14 7.59 14.93; Si48 5.92 1.05 14.53; Si54 1.94 1.08 14.55; Br72 4.78 2.01 21.08; Br73 4.37 -0.29 18.38; Br75 7.41 1.59 18.67; Br77 3.40 6.45 16.66; Br78 4.36 3.24 17.74"}, "notes_on_the_results": {"doubts": ["Another proposed path, which might be lower, came to nothing in DFT. The etchant had already reacted where the path began."]}, "run_times": ["search for the lowest product with the learned potential PET-MAD and D3(BJ), 3 runs (74 to 78 atoms): 86 to 159 s each on 16 vCPUs (AMD EPYC).", "relaxations with the learned potential PET-MAD and D3(BJ) (76 atoms): 222 s on 8 vCPUs (AMD EPYC).", "search for the step's paths with the learned potential PET-MAD and D3(BJ), 2 runs (78 atoms): 2,025 to 2,744 s each on 16 vCPUs (AMD EPYC).", "starts for a second search with the learned potential PET-MAD and D3(BJ), 2 runs (78 atoms): 143 to 293 s each on 8 vCPUs (AMD EPYC, Intel Xeon).", "searches for saddles and their ends with a learned potential, and not DFT, 2 runs (78 atoms): 166 to 185 s each on one shared H100.", "single points on a second search's paths with the learned potential PET-MAD and D3(BJ) (78 atoms): 123 s on 4 vCPUs (Intel Xeon).", "first guesses at the step's saddles with the learned potential PET-MAD and D3(BJ) (78 atoms): 276 s on 16 vCPUs (AMD EPYC).", "relaxations with a learned potential, and not DFT (73 atoms): 20 s on one shared H100.", "checks of the proposed structures with the learned potential PET-MAD and D3(BJ) (78 atoms): 30 s on 8 vCPUs (AMD EPYC).", "single points of a molecule or a capped cluster in HSE06-D3(BJ), ωB97M-V, r²SCAN+rVV10, in a triple-zeta basis, in PySCF (29 atoms): 322 s on 16 vCPUs (AMD EPYC).", "single points of a molecule or a capped cluster in HSE06-D3(BJ), ωB97M-V, r²SCAN+rVV10, in a triple-zeta basis, in PySCF (2 atoms): 13 s on 8 vCPUs (Intel Xeon).", "single points of a molecule or a capped cluster in HSE06-D3(BJ), ωB97M-V, r²SCAN+rVV10, in a triple-zeta basis, in PySCF, 2 runs (31 atoms): 397 to 420 s each on 32 vCPUs (AMD EPYC, Intel Xeon).", "search for open lines to the bond with the learned potential PET-MAD and D3(BJ) (78 atoms): 346 s on 16 vCPUs (AMD EPYC)."]}